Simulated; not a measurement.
{"property": "formation energy and charge levels of a defect in a 2D semiconductor or insulator", "host": "monolayer PdS₂ (pentagonal)", "formula": "PdS2", "defect": "Ir on a site of Pd beside a vacancy on a site of S", "symbol": "Ir_Pd–v_S", "series": ["Atoms on a site of Pd, beside a vacancy on a site of S, in monolayer PdS₂, with what is put in changing", "Monolayers with Ir on the site of a cation beside a vacancy on the site of an anion, with the host changing"], "method": "Plane-wave PAW DFT in our DFT code, on a free-standing monolayer that repeats only in its plane, with no symmetry and no vibrations. r²SCAN+rVV10 made 93 rough relaxations in a cell of 48 sites at one k-point, from different sites, remade bonds, random moves and net spins, and from the lowest neutral shapes among 120 relaxations in a learned potential. The search had no starts from the learned potential PET-MAD. In 3,051 other cases its starts gave a neutral form over 0.1 eV (4% of a typical gap) below the other first starts' in 1.0%, and such a form of another defect in 2.4%. That test covered only neutral states. r²SCAN+rVV10 relaxed the lowest few at each charge in the main cell of 72 sites at Γ, and HSE06, which has no dispersion here, relaxed the lowest few of those, and each charge's shape at the next. r²SCAN+rVV10 also tried HSE06's lowest. rev-vdW-DF2 relaxed only r²SCAN+rVV10's lowest, or failing that HSE06's. Each of these three functionals has its own lattice, which is held. Forces were brought under 0.025 eV/Å. The charges from −2 to +2 were tried. The screened hybrid is a single point on HSE06's structure. It is r²SCAN with a share of exact exchange that follows the sheet's calculated screening, from 7% at short range to 100% at long range. Spin–orbit coupling is only in the values that name it, which are single points with any moment along the normal. Each listed charge's lowest state in the main cell was tested by our DFT code's search for lower electronic states. A charged cell is corrected to a lone defect by our own form of the dielectric-slab correction (after Komsa and others, Phys. Rev. X 4, 031044), with r²SCAN+rVV10's static polarisabilities and the far atoms' potentials.", "lab_check_and_known_error": "This kind missed its lab check for levels, sites and ionisation energies, and passed it for the type of doping. The levels were measured by tunnelling in Mo and W dichalcogenides on substrates, while these sheets are free, and are themselves uncertain by 0.1 to 0.35 eV. With spin–orbit shifts added, HSE06's one-electron levels missed 21 measured depths by 0.30 eV on average (14% of the gap, against a mark of 10%), mostly by being shallower, and ordered 87% of clearly different pairs rightly. Its charge transition levels missed 12 by 0.29 eV (15%), the screened hybrid's by 0.27 (14%), and both ordered only 55% rightly. HSE06 had the measured type of doping in 24 of 26 cases, and the site, shape or spin in 10 of 14, some of them measured on thicker crystals, and two hosts' ionisation energies missed by 3% on average. Before doubtful measurements were set aside those were 25 of 29, 10 of 15 and, for three hosts, 6%. No formation energy was checked against a measurement. In r²SCAN+rVV10, and mostly in Mo and W dichalcogenides, a cell about twice as large moved formation energies and levels by 0.02 eV on average (under 1% of the mean energy or gap), though a shallow carrier's can move by 0.2. In that functional VASP repeated 49 formation energies to 0.02 eV on average (0.7% of their mean size), and 99 levels to under 0.01 eV (0.3% of the gap). In 59 cases from across this kind, a search with three times the starts found an HSE06 state that was over 0.1 eV lower (4% of a typical gap) at 10 of 195 charges, by up to 0.85 eV, though at none in a Mo or W dichalcogenide.", "definitions": "A defect counts as named while its guests stay near their sites and no other atom leaves its own by most of a bond. Other defects of the same atoms, such as swaps, weren't searched in full. Charge transition levels are thermodynamic, between the lowest shapes and spins found at each charge, and include the weakly screened energy of charging a sheet in vacuum. Of the band gaps, only the screened hybrid's and G₀W₀'s have that energy too, so a level just beyond another method's edge (a negative depth) can be inside a free sheet's gap. The screened hybrid's depths can be a few tenths of an eV too large, as its gap is mostly wider than G₀W₀'s and lacks spin–orbit coupling. A substrate or a dielectric would narrow the gap, and make donors and acceptors shallower. A carrier spreads over the cell if its mean weight on the outer half of the atoms is over 60% of that on all. A charge that is only such a carrier isn't counted, and a method that doesn't hold a charge has no value for its levels. A defect that is positive at mid-gap acts as a donor, and one that is negative as an acceptor, while a neutral one may still be a deep trap. There two charges are given where a level lies within 0.1 eV, and a neutral defect's spread carrier counts as given up. The screening length is 2π times the in-plane polarisability. One-electron levels are Kohn–Sham eigenvalues above that method's valence band, aligned by the far atoms with no charge correction. They're among the ten bands on either side of the last filled one, less those that spread over the cell. Without spin or spin–orbit coupling each holds two electrons. HSE06's solid reservoirs have r²SCAN+rVV10's cells, which are scaled to its own minimum unless they hold layers, chains or molecules. In a limit that is rich in one of the host's elements, the monolayer sets the other's, and no further compound is considered. A method in which the monolayer is unstable against its elements has no such limits. Heights count from the bent sheet, and nearest atoms are in Å from the defect's middle, with z along the normal. Moments are Hirshfeld's. A small v is a vacancy.", "notes": ["In HSE06 at the charges 0 and +1 the empty site lies about 3.4 Å from the Ir's, and not among its nearest at 2.3 Å, so the pair's name fits loosely.", "HSE06 suits metals poorly, so its formation energies that rest on metallic Pd are less sure, though the levels don't rest on that. In HSE06, r²SCAN+rVV10 and rev-vdW-DF2 that metal has a cohesion of about 3.0, 4.4 and 4.0 eV an atom.", "HSE06 suits metals poorly, so its formation energies that rest on metallic Ir are less sure, though the levels don't rest on that. In HSE06, r²SCAN+rVV10 and rev-vdW-DF2 that metal has a cohesion of about 6.4, 7.6 and 7.7 eV an atom.", "Ir_Pd–v_S(-1) has another spin within 0.05 eV in HSE06, so its spin is undecided.", "In r²SCAN+rVV10 the level to the charge +2 lies well inside the valence band, and isn't listed.", "In HSE06 the level to the charge -2 lies well inside the conduction band, and isn't listed."], "host_values": {"lattice_constants_Å": {"HSE06": [5.427, 5.524], "r²SCAN+rVV10": [5.407, 5.526], "rev-vdW-DF2": [5.435, 5.551]}, "bonds_in_HSE06_Å": {"S–S": [2.08], "Pd–S": [2.31, 2.32]}, "band_gap_eV": {"HSE06": 2.19, "screened hybrid": 2.76, "r²SCAN+rVV10": 1.44, "rev-vdW-DF2": 1.3, "r²SCAN+rVV10 with spin–orbit coupling": 1.41, "G₀W₀ from r²SCAN, on HSE06's structure": 2.49}, "valence_band_from_the_vacuum_eV": {"HSE06": -6.2, "screened hybrid": -6.53, "r²SCAN+rVV10": -5.75, "rev-vdW-DF2": -5.78, "r²SCAN+rVV10 with spin–orbit coupling": -5.75}, "static_screening_length_in_r²SCAN+rVV10_Å": 24.8, "formation_energy_eV_per_formula_unit": {"HSE06": -1.29, "r²SCAN+rVV10": -0.65, "rev-vdW-DF2": -0.58}}, "formation_energy_when_neutral_eV": {"from fcc Ir, fcc Pd and α-S": {"HSE06": 3.38, "r²SCAN+rVV10": 3.2, "rev-vdW-DF2": 3.1}, "on the two limits": "They are lower bounds, since a guest's own compounds with the host's elements may form first, which can raise them by several eV.", "S-rich, with Ir from fcc Ir": {"HSE06": 2.09, "r²SCAN+rVV10": 2.55, "rev-vdW-DF2": 2.52}, "Pd-rich, with Ir from fcc Ir": {"HSE06": 2.73, "r²SCAN+rVV10": 2.87, "rev-vdW-DF2": 2.81}}, "energy_to_part_it_into_its_two_neutral_defects_eV": {"HSE06": 0.02, "r²SCAN+rVV10": -0.01, "rev-vdW-DF2": 0.02}, "charge_with_the_Fermi_level_at_mid_gap": {"HSE06": "0", "screened hybrid": "0", "r²SCAN+rVV10": "0", "rev-vdW-DF2": "0"}, "charges_stable_within_the_gap": {"HSE06": [1, 0, -1], "screened hybrid": [1, 0, -1]}, "charge_transition_levels": [{"transition": "(+1/0)", "caution": "Some of these results are doubtful; see the notes after them.", "from_the_vacuum_eV": {"HSE06": -6.0, "screened hybrid": -5.98, "r²SCAN+rVV10": -5.89, "rev-vdW-DF2": -6.01, "r²SCAN+rVV10 with spin–orbit coupling": -5.88}, "above_the_valence_band_eV": {"HSE06": 0.2, "screened hybrid": 0.54, "r²SCAN+rVV10": -0.13, "rev-vdW-DF2": -0.23, "r²SCAN+rVV10 with spin–orbit coupling": -0.14}, "below_the_conduction_band_eV": {"HSE06": 1.99, "screened hybrid": 2.21, "r²SCAN+rVV10": 1.57, "rev-vdW-DF2": 1.53, "r²SCAN+rVV10 with spin–orbit coupling": 1.55}, "notes_on_the_results": {"caution": ["At the charge +1 the same atoms were 0.2 eV lower as another defect, in r²SCAN+rVV10's rough search, which isn't counted."]}}, {"transition": "(0/-1)", "from_the_vacuum_eV": {"HSE06": -4.35, "screened hybrid": -4.44, "r²SCAN+rVV10": -4.49, "rev-vdW-DF2": -4.7, "r²SCAN+rVV10 with spin–orbit coupling": -4.46}, "above_the_valence_band_eV": {"HSE06": 1.86, "screened hybrid": 2.08, "r²SCAN+rVV10": 1.26, "rev-vdW-DF2": 1.08, "r²SCAN+rVV10 with spin–orbit coupling": 1.28}, "below_the_conduction_band_eV": {"HSE06": 0.33, "screened hybrid": 0.67, "r²SCAN+rVV10": 0.18, "rev-vdW-DF2": 0.21, "r²SCAN+rVV10 with spin–orbit coupling": 0.13}}], "agreement_of_the_methods": "HSE06, r²SCAN+rVV10 and rev-vdW-DF2 agree on the sign of the formation energy from the elements, and span 0.28 eV, or 8% of the largest. HSE06, screened hybrid, r²SCAN+rVV10 and rev-vdW-DF2 agree on its charge at mid-gap. From the vacuum, the 4 functionals' (+1/0) levels span 0.12 eV, or 5% of HSE06's gap. From the vacuum, the 4 functionals' (0/-1) levels span 0.35 eV, or 16% of HSE06's gap.", "states": [{"charge": 1, "method": "HSE06", "net_spin_μB": 2, "structure": "One Ir lies 0.16 Å along the normal and 0.16 Å sideways from a site of Pd, with 4 S at 2.23, 2.28 (×2) and 2.31 Å. A site of S is empty, and around it Pd–Pd is 3.83 Å, against 3.87 Å in the perfect sheet and Pd–S is 2.99 and 3.05 Å, against 3.39 and 3.48 Å in the perfect sheet. The two sites are 3.40 Å apart. The sheet bends by 0.1 Å across the cell.", "largest_moments_μB": ["Ir 0.92", "S 0.40", "S 0.22", "S 0.06", "S 0.06", "Pd 0.05"], "Bader_charges_e": ["Ir +0.52"], "one_electron_levels_in_the_gap_eV": {"HSE06": ["1.54: up, empty, 51% on S, 47% on Pd", "1.70: up, empty, 50% on S, 49% on Pd", "1.01: down, empty, 47% on S, 34% on Ir, 18% on Pd", "1.26: down, empty, 54% on S, 36% on Ir, 11% on Pd", "1.63: down, empty, 51% on S, 45% on Pd", "1.75: down, empty, 49% on S, 45% on Pd, 5% on Ir"], "r²SCAN+rVV10 with spin–orbit coupling": ["0.36: empty", "0.59: empty", "0.92: empty", "0.99: empty", "1.04 (×2): empty"]}, "charge_correction_eV": 0.68, "nearest_atoms": ["Ir 1.57 -0.27 -0.20", "S -0.67 -0.68 -0.03", "S 2.23 -2.39 -0.43", "S 3.78 0.29 -0.57", "S 1.19 1.81 0.65", "Pd -0.97 2.36 0.05", "Pd -3.64 -0.39 0.05", "S -3.11 2.94 -0.60", "S -3.23 -2.51 -0.74", "S -4.23 1.78 0.70", "Pd -1.10 -3.03 -0.10", "S 4.99 -0.94 0.62", "S 2.30 3.06 -0.61", "S 1.01 -3.66 0.63"], "next_states_found": [{"higher_by_eV": {"HSE06": 0.28}, "net_spin_μB": 0, "structure": "One S lies 0.13 Å inwards and 1.02 Å sideways from a site of S, with 1 Ir at 2.41 Å and 3 Pd at 2.53, 2.71 and 2.86 Å. One Ir lies 0.48 Å along the normal and 0.19 Å sideways from a site of Pd, with 4 S at 2.14, 2.25, 2.34 and 2.41 Å. A site of S is empty. The sheet bends by 0.2 Å across the cell."}]}, {"charge": 0, "method": "HSE06", "net_spin_μB": 1, "structure": "One Ir lies 0.13 Å sideways from a site of Pd, with 4 S at 2.26, 2.29 (×2) and 2.31 Å. A site of S is empty, and around it Pd–Pd is 3.81 Å, against 3.87 Å in the perfect sheet and Pd–S is 2.97 and 3.06 Å, against 3.39 and 3.48 Å in the perfect sheet. The two sites are 3.39 Å apart. The sheet bends by 0.2 Å across the cell.", "largest_moments_μB": ["Ir 0.63", "S 0.28"], "Bader_charges_e": ["Ir +0.43"], "one_electron_levels_in_the_gap_eV": {"HSE06": ["0.05: up, filled, 60% on S, 21% on Pd, 19% on Ir", "0.27: up, filled, 60% on S, 20% on Ir, 20% on Pd", "1.73: up, empty, 50% on S, 48% on Pd", "1.88: up, empty, 49% on Pd, 49% on S", "0.08: down, filled, 55% on S, 24% on Ir, 21% on Pd", "0.36: down, filled, 55% on S, 28% on Ir, 17% on Pd", "1.76: down, empty, 50% on S, 47% on Pd", "1.82: down, empty, 46% on S, 35% on Pd, 20% on Ir", "1.96: down, empty, 45% on S, 29% on Ir, 26% on Pd"], "r²SCAN+rVV10 with spin–orbit coupling": ["0.12: filled", "0.25: filled", "0.31: filled", "0.92: empty", "1.05 (×2): empty", "1.17 (×2): empty"]}, "nearest_atoms": ["Ir 1.58 -0.27 -0.01", "S -0.67 -0.68 -0.06", "S 3.74 0.30 -0.58", "S 2.19 -2.41 -0.62", "Pd -3.62 -0.38 0.05", "S 1.15 1.82 0.75", "Pd -0.97 2.36 0.08", "S -3.12 2.95 -0.61", "S -3.21 -2.48 -0.77", "S -4.24 1.79 0.69", "S 4.95 -0.94 0.62", "Pd -1.08 -3.04 -0.16", "S 1.03 -3.65 0.58", "S 2.24 3.06 -0.55"], "next_states_found": [{"higher_by_eV": {"HSE06": 0.18}, "net_spin_μB": 1, "structure": "One S lies 0.17 Å inwards and 1.07 Å sideways from a site of S, with 1 Ir at 2.45 Å and 3 Pd at 2.48, 2.76 and 2.88 Å. One Ir lies 0.31 Å along the normal and 0.19 Å sideways from a site of Pd, with 4 S at 2.24 (×2), 2.29 and 2.45 Å. A site of S is empty."}]}, {"charge": -1, "method": "HSE06", "net_spin_μB": 0, "structure": "One S lies 1.04 Å inwards and 0.50 Å sideways from a site of S, with 2 Pd at 2.39 and 2.68 Å and 1 Ir at 2.46 Å. One Ir lies 0.13 Å along the normal and 0.23 Å sideways from a site of Pd, with 4 S at 2.19, 2.24, 2.31 and 2.46 Å. A site of S is empty, and around it Pd–Pd is 3.82 Å, against 3.87 Å in the perfect sheet. The sheet bends by 0.2 Å across the cell.", "Bader_charges_e": ["S -0.65", "Ir +0.28"], "one_electron_levels_in_the_gap_eV": {"HSE06": ["0.55: filled, 63% on Ir, 29% on S, 9% on Pd", "0.80: filled, 48% on S, 36% on Ir, 16% on Pd", "0.88: filled, 43% on Ir, 43% on S, 14% on Pd", "2.07: empty, 49% on S, 47% on Pd"], "r²SCAN+rVV10 with spin–orbit coupling": ["0.21 (×2): filled", "0.57 (×2): filled", "0.75 (×2): filled", "1.32 (×2): empty"]}, "charge_correction_eV": 0.74, "nearest_atoms": ["S -0.53 -0.30 -0.51", "Ir 1.86 0.19 -0.17", "Pd -3.16 -0.04 -0.05", "S 4.00 0.70 -0.61", "S 2.52 -1.97 -0.69", "S 1.46 2.17 0.68", "Pd -0.59 2.79 -0.06", "Pd -0.76 -2.67 -0.29", "S -2.87 -2.13 -0.87", "S 1.36 -3.22 0.50", "S -2.76 3.38 -0.78", "S -3.81 2.18 0.53", "S 5.26 -0.52 0.59", "S 2.59 3.47 -0.56"], "next_states_found": [{"higher_by_eV": {"HSE06": 0.02}, "net_spin_μB": 2, "structure": "One Ir lies on a site of Pd, with 4 S at 2.24, 2.27 and 2.29 (×2) Å. A site of S is empty, and around it Pd–Pd is 3.85 Å, against 3.87 Å in the perfect sheet and Pd–S is 3.01 and 3.28 Å, against 3.39 and 3.48 Å in the perfect sheet. The two sites are 3.40 Å apart. The sheet bends by 0.2 Å across the cell."}]}], "lowest_neutral_shapes_of_the_search": [{"method": "r²SCAN+rVV10, roughly, in the small cell", "above_the_lowest_eV": 0.0, "net_spin_μB": 1, "structure": "One S lies 0.15 Å inwards and 1.06 Å sideways from a site of S, with 1 Ir at 2.44 Å and 3 Pd at 2.49, 2.78 and 2.87 Å. One Ir lies 0.29 Å along the normal and 0.19 Å sideways from a site of Pd, with 4 S at 2.24 (×2), 2.28 and 2.44 Å. A site of S is empty."}, {"method": "r²SCAN+rVV10, roughly, in the small cell", "above_the_lowest_eV": 0.42, "net_spin_μB": 1, "structure": "One S lies 0.14 Å inwards and 1.14 Å sideways from a site of S, with 1 S at 2.12 Å and 3 Pd at 2.39 and 2.56 (×2) Å. One S lies 0.17 Å beyond the sheet's outer plane of atoms, in a hollow, with 1 S at 2.12 Å, 1 Ir at 2.22 Å and 1 Pd at 2.30 Å. One Ir lies 0.26 Å along the normal and 0.63 Å sideways from a site of Pd, with 4 S at 2.22, 2.29, 2.31 and 2.34 Å. A site of S is empty, and around it Pd–Pd is 3.61 Å, against 3.87 Å in the perfect sheet. A site of S is empty, and around it Pd–S is 3.84 Å, against 3.48 Å in the perfect sheet. The sheet bends by 0.6 Å across the cell."}, {"method": "r²SCAN+rVV10, roughly, in the small cell", "above_the_lowest_eV": 0.54, "net_spin_μB": 1, "structure": "One S lies 0.96 Å inwards and 0.61 Å sideways from a site of S, with 1 S at 2.16 Å and 3 Pd at 2.38, 2.49 and 2.54 Å. One S lies 0.26 Å beyond the sheet's outer plane of atoms, in a hollow, with 1 S at 2.16 Å, 1 Ir at 2.20 Å and 1 Pd at 2.32 Å. One Ir lies 0.06 Å along the normal and 0.77 Å sideways from a site of Pd, with 4 S at 2.20, 2.24, 2.33 and 2.43 Å and 1 Pd at 3.24 Å. A site of S is empty. A site of S is empty, and around it Pd–S is 3.67 Å, against 3.48 Å in the perfect sheet. The sheet bends by 0.3 Å across the cell."}], "run_times": ["r²SCAN+rVV10 single point in our DFT code (48 atoms): 17 s on 4 vCPUs (AMD EPYC).", "r²SCAN+rVV10 rough relaxations of the search, up to eight in turn, in our DFT code, 22 runs (47 atoms): 118 to 2,240 s each on 4 vCPUs (AMD EPYC 9755).", "relaxations with a learned potential, and not DFT (47 atoms): 12 s on one shared H100.", "r²SCAN+rVV10 single point in our DFT code, 6 runs (71 to 72 atoms): 37 to 158 s each on 16 vCPUs (AMD EPYC, AMD EPYC 9755, Intel Xeon).", "r²SCAN+rVV10 relaxation in our DFT code, 13 runs (71 atoms): 205 to 474 s each on 16 vCPUs (AMD EPYC 9755).", "HSE06 single point in our DFT code (72 atoms): 10 s on one H200.", "HSE06 relaxation in our DFT code, 12 runs (71 atoms): 12 to 32 s each on one H100.", "r²SCAN+rVV10 search for a lower electronic state in our DFT code, 7 runs (71 atoms): 297 to 577 s each on 16 vCPUs (AMD EPYC 9755).", "HSE06 search for a lower electronic state in our DFT code, 7 runs (71 atoms): 22 to 42 s each on one H100.", "screened hybrid single point in our DFT code (72 atoms): 21 s on one H200.", "screened hybrid single point with a search for a lower electronic state in our DFT code, 4 runs (71 atoms): 49 to 107 s each on one H100.", "rev-vdW-DF2 single point in our DFT code (72 atoms): 16 s on 16 vCPUs (AMD EPYC).", "rev-vdW-DF2 relaxation with a search for a lower electronic state in our DFT code, 4 runs (71 atoms): 89 to 237 s each on 16 vCPUs (AMD EPYC 9755).", "r²SCAN+rVV10 spin–orbit single point in our DFT code (72 atoms): 13 s on one H200.", "r²SCAN+rVV10 spin–orbit single point with a search for a lower electronic state in our DFT code, 4 runs (71 atoms): 15 to 27 s each on one H100."]}